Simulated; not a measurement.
{"formula": "CeC2", "space_group": "I4/mmm", "property": "relaxed structure and ground state", "method": {"name": "r²SCAN", "program": "dft", "in_general": "The crystal is relaxed with density functional theory in a plane-wave PAW code, using r²SCAN, a meta-GGA functional, with spin. DFT starts from a learned potential's guess (PET-MAD or PET-OMat) where that lies near the starting structure, and from the starting structure too where the guess goes far. A few collinear magnetic orders are tried wherever a moment survives, and the relaxation keeps the starting symmetry unless such an order lowers it. All this is at 0 K, for perfectly ordered crystals, without zero-point energy, spin–orbit coupling, a Hubbard U or long-range dispersion forces."}, "notes": ["r²SCAN leaves the 4f electron of trivalent Ce at the Fermi level, which can make an insulator a metal. A partly filled 4f shell has several states in r²SCAN, and a calculation can end in one that is up to 0.1 eV per atom above the lowest."], "structure": {"cell": {"a": 3.812, "c": 6.394}, "sites": [["Ce", "2a", 0, 0, 0], ["C", "4e", 0, 0, 0.3984]], "relaxed_in": "r²SCAN", "starting_structure": "a measured one from the Crystallography Open Database", "before_relaxation": {"space_group": "I4/mmm", "cell": {"a": 3.875, "c": 6.477}, "sites": [["Ce", "2a", 0, 0, 0], ["C", "4e", 0, 0, 0.4011]]}}, "values": {"volume_Å3_per_atom": 15.49, "density_g_per_cm3": 5.87, "formation_energy_eV_per_atom": -0.31, "cohesive_energy_eV_per_atom": 6.71, "band_gap_eV": 0.0, "magnetic_order": "antiferromagnetic", "net_spin_moment_μB_per_formula_unit": 0.0, "largest_atomic_spin_moment_μB": 0.73}, "measured": ["Measured at an unlisted temperature: a = 3.875 Å and c = 6.477 Å (Atoji, Journal of Chemical Physics 46, 1891, 1967; COD 1528322). The relaxed volume is 4.5% smaller. In the measured cell, the relaxed fractional coordinates put every atom within 0.02 Å of its measured place."], "notes_on_the_results": {"notes": ["Relaxed CeC₂: space group I4/mmm, 3 atoms in the primitive cell, 15.49 Å³ per atom, 5.87 g/cm³", "Neighbours: Ce has 10 C (2 at 2.55 and 8 at 2.77 Å) and 4 Ce at 3.81 Å. C has 1 C at 1.30 Å and 5 Ce (1 at 2.55 and 4 at 2.77 Å).", "Formation energy: −0.310 eV per atom, from fcc Ce (space group Fm-3m) and graphite (space group P6_3/mmc).", "Cohesive energy: 6.71 eV per atom, from free atoms. The elements' own are Ce 3.97, C 7.61. These all leave out spin–orbit coupling, which usually lowers a free atom's energy more than a bound one's, and so would probably lower the crystal's cohesive energy.", "Magnetism: antiferromagnetic, with no net moment. Spins are parallel out to 3.81 Å, and opposed in all of the Ce–Ce pairs at 4.18 Å and in none at 5.39 Å. The spins form alternating (001) layers, 3.2 Å apart. The moments within atomic spheres, whose radii are about 0.4 of each atom's shortest bond and so grow with it, are Ce ±0.73 μB.", "This is the lowest state found from nine collinear starts. On the structure relaxed from parallel spins, rougher runs with fewer k-points give the states these energies in meV per Ce, by the share of Ce–Ce pairs that are opposed: this order (none at 3.83 Å, all at 4.19 Å and none at 6.40 Å), −10.3; none at 3.83 Å, half at 4.19 Å and all at 6.40 Å, −6.3; parallel, 0; all at 3.83 Å, half at 4.19 Å and none at 6.40 Å, +2.6. With each relaxed and with the full k-points, this state lies 9.1 meV per Ce below parallel spins. The list leaves out further states, from +3.7 up.", "Band gap (r²SCAN): none, so it is a metal. The density of states at the Fermi level, averaged over about 0.1 eV, is 0.66 per eV per atom."]}, "run_times": {"this_calculation": ["r²SCAN single point, 13 runs: from 7 s (3 atoms, 9×9×9 k-mesh, light settings) to 2.0 min (12 atoms, 216 k-points, spin-polarised, light settings) on 4 vCPUs (Intel Xeon), summing to 8.9 min.", "r²SCAN single point (6 atoms, 2,304 k-points, spin-polarised): 15 s on 16 vCPUs (AMD EPYC).", "r²SCAN relaxation (3 atoms, 800 k-points, spin-polarised, 6 steps): 66 s on 4 vCPUs (Intel Xeon).", "r²SCAN relaxation, 5 runs (spin-polarised): from 16 s (6 atoms, 384 k-points, 5 steps) to 67 s (3 atoms, 17×17×17 k-mesh, 8 steps) on 16 vCPUs, summing to 4.0 min.", "r²SCAN single point with band energies (6 atoms, 2,304 k-points, bands at 233 k-points, spin-polarised): 36 s on 16 vCPUs (Intel Xeon).", "Together these used 2.0 vCPU-hours."]}}